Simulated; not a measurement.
{"formula": "InIr4Te8", "space_group": "F-43m", "property": "plasma frequency and Fermi velocity", "method": {"name": "r²SCAN+rVV10", "program": "The DFT code and BoltzTraP2 26.3.1", "known_error": "In our tests on 28 metals, its plasma frequencies missed the measured ones by 13% in the median and were mostly too high, most of all in the magnets Fe and FeSn, at 1.7 and 2.6 times the measured."}, "notes": ["BoltzTraP2 interpolated the bands from 145 irreducible k-points. The sums over the Fermi surface are at 300 K, without spin–orbit coupling. The plasma frequency is Drude's, unscreened. All electrons are taken to have one mean free path λ, which isn't calculated. Correlations that make electrons heavier are left out."], "caution": "The crystal's structure or ground state is in some doubt; see the notes after the results.", "structure": {"cell": {"a": 11.322}, "sites": [["In", "4a", 0, 0, 0], ["Ir", "16e", 0.3778, 0.3778, 0.3778], ["Te", "16e", 0.1426, 0.1426, 0.1426], ["Te", "16e", 0.611, 0.611, 0.611]], "relaxed_in": "r²SCAN+rVV10", "starting_structure": "a calculated one from the Alexandria database"}, "values": {"plasma_frequency_eV": 1.31, "rms_fermi_velocity_1e5_m_per_s": 1.38, "resistivity_times_mean_free_path_1e-16_ohm_m2": 44.3}, "ground_state": {"method": "r²SCAN+rVV10", "program": "dft", "energy_above_hull_meV_per_atom": 80, "magnetic_order": "none"}, "notes_on_the_results": {"notes": ["On their own k-mesh, these sums have 0.97 states per eV and atom at the Fermi level.", "The remaining notes are on the crystal's structure and ground state.", "The ground state's Fermi level lies less than 0.1 eV below a gap of about 0.6 eV, with 1 hole between them for every 13 atoms.", "Spin–orbit coupling takes the ground state's density of states at the Fermi level from 0.83 to 0.44 per eV per atom. So large a change may come from a sharp peak, and is then unreliable."]}, "run_times": {"this_property": ["r²SCAN+rVV10 single point with band energies (13 atoms, 5×5×5 k-mesh, bands at 16 k-points): 34 s on 4 vCPUs (Intel Xeon).", "r²SCAN+rVV10 single point with band energies, 6 runs (13 atoms, 5×5×5 k-mesh): from 14 s (bands at 29 k-points) to 80 s (bands at 320 k-points) on 16 vCPUs, summing to 4.7 min.", "BoltzTraP2, band interpolation and Boltzmann transport, 4 runs (13 atoms, 5 bands): from 2 s (29 irreducible k-points) to 3 s (16 irreducible k-points) on 4 vCPUs (AMD EPYC), summing to 9 s.", "Together these used 78 vCPU-minutes."]}}